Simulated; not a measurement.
{"formula": "La3RuGa", "space_group": "Pnma", "property": "Mössbauer parameters", "of": {"nucleus": "99Ru"}, "method": {"name": "r²SCAN", "program": "dft", "known_error": "In our tests its isomer shifts missed 11 measured ones by 0.06 mm/s on average, of a range of 1.9."}, "notes": ["The parameters are for atoms at rest. Velocities are for the γ ray of 89.4 keV. The coupling is eQVzz, for the excited level's tabulated quadrupole moment Q of +231 mb (Stone, IAEA, INDC(NDS)-0833, 2021).", "The isomer shift is against Ru metal, from the density at the nucleus by a straight line that is fitted to the measured shifts of 11 sites. Four of those are complex ions, which we calculated in salts of our own choice. We haven't compared this nucleus's calculated couplings with measured ones.", "Where the asymmetry is near 1, the signs and Vzz's axis say little."], "structure": {"cell": {"a": 8.732, "b": 5.024, "c": 12.912}, "sites": [["La", "4c", 0.0128, 0.25, 0.1189], ["La", "4c", 0.1714, 0.25, 0.7162], ["La", "4c", 0.3711, 0.25, 0.9962], ["Ru", "4c", 0.2872, 0.25, 0.5415], ["Ga", "4c", 0.1504, 0.25, 0.3444]], "relaxed_in": "r²SCAN", "starting_structure": "a guess, made by putting other elements into another crystal's structure, and relaxing or resizing it with learned potentials"}, "values": {"sites": {"Ru": {"isomer_shift_mm_per_s": 0.1, "quadrupole_coupling_mm_per_s": 1.09, "Vzz_1e21_V_per_m2": 14.0, "asymmetry": 1.0}}}, "ground_state": {"method": "r²SCAN", "program": "dft", "energy_above_hull_meV_per_atom": 0, "magnetic_order": "none"}, "notes_on_the_results": {"notes": ["At Ru the asymmetry is so near 1 that the quadrupole coupling and Vzz have no sign.", "By Löwdin's projections, Ru's d orbitals hold 7.48 electrons, and dxy + dx²−y² − (dxz + dyz)/2 − dz² is −0.01, with z along the axis of Vzz. These counts move charge from anions to cations, so they compare only between sites with like neighbours, and to about 0.03 electron. A positive imbalance makes Vzz more positive, but uneven p orbitals, which aren't counted, often outweigh it."]}, "run_times": {"this_property": ["r²SCAN single point with electric field gradients, 2 runs (20 atoms): 32 s (168 k-points) and 51 s (336 k-points) on 16 vCPUs (Intel Xeon).", "r²SCAN single point (20 atoms, 168 k-points): 22 s on 16 vCPUs (AMD EPYC).", "Together these used 28 vCPU-minutes."]}}